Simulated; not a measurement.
{"formula": "FeB4", "space_group": "Pnnm", "property": "optical response and colour of a metal", "method": {"name": "r²SCAN", "program": "dft", "known_error": "In our tests on 21 metals, its reflectance near 633 nm missed the measured one by 4 percentage points in the median, but by 19 to 28 in copper, TiN and AuAl₂, and in an earlier test by 38 in VN."}, "notes": ["The spectrum is that of independent particles, without local fields or spin–orbit coupling. The free electrons' damping isn't calculated, but taken as 0.1 eV. The transitions between bands are smeared by 0.1 eV, and their lifetimes, which would smooth peaks and dips, are left out.", "A reflectance is a flat surface's at normal incidence, and the colour is that of its mirror reflection in daylight. They and ε are means over polarisations. The film is free-standing and has that mean ε, and the sunlight is AM1.5G. The sphere is far smaller than the wavelength, and a value for a range is a mean over photon energy. The dip is the lowest clear local minimum from 390 to 750 nm, and its place is only rough.", "These are the figures of the magnetic order that is given, and can change much with that order. The plasma energy and colour can be far off if the moments are false.", "The lowest plasmon is taken as the first energy at which ε₁ rises through zero with an ε₂ under 2, or under 5 if that zero is sharp. The strongest peak of energy loss can lie far higher. Over 8 eV ε₁ often grazes zero, so the plasmon can be many eV wide, and another zero could have counted. Its energy hasn't been tested against measurement.", "The remaining notes are on the crystal's structure and ground state.", "The measured crystal that matches it was made under high pressure, and may be only metastable at normal pressure.", "r²SCAN puts the magnetic metals Cr, Fe and Co too low in energy beside many of their compounds, so one that has been made can seem unstable, most of all where that element is among its competing phases."], "caution": "The crystal's structure or ground state is in some doubt; see the notes after the results.", "structure": {"cell": {"a": 4.515, "b": 5.251, "c": 2.997}, "sites": [["Fe", "2a", 0, 0, 0], ["B", "4g", 0.1618, 0.3731, 0], ["B", "4g", 0.2478, 0.6874, 0]], "relaxed_in": "r²SCAN", "starting_structure": "a measured one from the Crystallography Open Database"}, "values": {"unscreened_plasma_energy_of_free_electrons_eV": 2.99, "least_unscreened_plasma_energy_over_polarisations_eV": 2.41, "polarisation_of_plasmon_and_onset": "along b", "lowest_plasmon_eV": 9.16, "interband_onset_eV": null, "reflectance_percent": {"450 nm": 43, "550 nm": 37, "633 nm": 30, "650 nm": 29}, "permittivity_at_633_nm": {"ε1": 10, "ε2": 5.3}, "dip_in_reflectance": {"wavelength_nm": 670, "reflectance_percent": 28}, "interband_ε2": {"0.5 eV": 29, "0.75 eV": 21, "1 eV": 17, "1.25 eV": 16, "1.5 eV": 11, "2 eV": 5.3, "3 eV": 15, "5 eV": 11}, "colour_CIELAB": {"L*": 67, "a*": -4, "b*": -8, "C*": 9}, "sunlight_absorbed_by_an_opaque_piece_percent": 58, "daylight_through_a_10_nm_film_percent": 41, "width_of_hyperbolic_range_eV": 0.0, "absorption_of_a_small_sphere_in_water_um2_per_um3": {"400 to 700 nm": 7.3, "700 to 1350 nm": 8.3}, "mean_interband_ε2_from_800_to_2500_nm": 18}, "ground_state": {"method": "r²SCAN", "program": "dft", "energy_above_hull_meV_per_atom": 14, "magnetic_order": "ferromagnetic", "kind_of_order_is_decided_in_this_method": false}, "notes_on_the_results": {"notes": ["The free electrons' plasma energy is 2.99 eV (3.1 along a, 3.3 along b and 2.4 along c). The plasmon is given for light polarised along b, where the crystal conducts best. That polarisation's ε₁ first rises through zero at 0.95 eV, but with an ε₂ of 16 that is too damped to count as a plasmon. The lowest zero that is sharp, or has little loss, is the plasmon at 9.16 eV.", "Up to 8 eV, the mean ε₂ of the transitions between bands has local peaks of 18 at 2.8 eV and 15 at 3.9 eV. For light polarised along b, the ε₂ of the transitions between bands is already over 1 at 0.3 eV, the lowest energy that is looked at, so no onset is given. A clear window, in which it stays under 1 just above the plasmon, is looked for only where the plasmon lies under 5 eV.", "At 633 nm, by axis, ε is 9.8 + 5.2i along a, 14 + 7.2i along b and 6.4 + 3.5i along c. Depending on the polarisation, it reflects 30% along a, 37% along b and 23% along c, a contrast of 14 points.", "Between 0.5 and 5 eV, a small sphere of it in water absorbs with its most prominent peak at 1.58 eV, where its cross-section for each volume is 12 μm² per μm³ and ε is 1.4 + 7.9i for the polarisation that absorbs most. By 5 eV that cross-section has risen further, to 32. The sphere's plasmon needs ε₁ near −3.5 and a small ε₂.", "From 5.69 eV to 8 eV, the highest that is looked at, ε₁ is negative for one polarisation and positive for another, and that is the widest of several such stretches. But to count as hyperbolic it has to be larger in size than ε₂ in both, and no such range is 0.05 eV wide. Within that stretch it comes nearest at 6.25 eV, where ε is 0.32 + 11i along a, −4.7 + 10i along b and 4.1 + 8.7i along c.", "The remaining notes are on the crystal's structure and ground state.", "The magnetic order is undecided, since the lowest states are too close to rank with confidence. DFT often gives a metal weak moments that the real one lacks, so this one's may not be real."]}, "run_times": {"this_property": ["r²SCAN single point with independent-particle optics (10 atoms, 1,232 k-points, 38 empty bands, spin-polarised): 7.8 min on 16 vCPUs (Intel Xeon)."]}}